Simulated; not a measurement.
{"formula": "Nb13Ru3", "space_group": "Amm2", "property": "optical response and colour of a metal", "method": {"name": "r²SCAN", "program": "dft", "known_error": "In our tests on 21 metals, its reflectance near 633 nm missed the measured one by 4 percentage points in the median, but by 19 to 28 in copper, TiN and AuAl₂, and in an earlier test by 38 in VN."}, "notes": ["The spectrum is that of independent particles, without local fields or spin–orbit coupling. The free electrons' damping isn't calculated, but taken as 0.1 eV. The transitions between bands are smeared by 0.1 eV, and their lifetimes, which would smooth peaks and dips, are left out.", "A reflectance is a flat surface's at normal incidence, and the colour is that of its mirror reflection in daylight. They and ε are means over polarisations. The film is free-standing and has that mean ε, and the sunlight is AM1.5G. The sphere is far smaller than the wavelength, and a value for a range is a mean over photon energy.", "The lowest plasmon is taken as the first energy at which ε₁ rises through zero with an ε₂ under 2, or under 5 if that zero is sharp. The strongest peak of energy loss can lie far higher. Over 8 eV ε₁ often grazes zero, so the plasmon can be many eV wide, and another zero could have counted. Its energy hasn't been tested against measurement."], "values": {"unscreened_plasma_energy_of_free_electrons_eV": 5.73, "least_unscreened_plasma_energy_over_polarisations_eV": 5.58, "polarisation_of_plasmon_and_onset": "none, as they are those of the mean ε", "lowest_plasmon_eV": 10.8, "interband_onset_eV": null, "reflectance_percent": {"450 nm": 60, "550 nm": 64, "633 nm": 66, "650 nm": 66}, "permittivity_at_633_nm": {"ε1": -8.5, "ε2": 30}, "interband_ε2": {"0.5 eV": 105, "0.75 eV": 67, "1 eV": 55, "1.25 eV": 47, "1.5 eV": 38, "2 eV": 30, "3 eV": 19, "5 eV": 16}, "plasmonic_quality_−ε1/ε2_at_633_nm": 0.28, "colour_CIELAB": {"L*": 84, "a*": 0, "b*": 4, "C*": 4}, "sunlight_absorbed_by_an_opaque_piece_percent": 31, "daylight_through_a_10_nm_film_percent": 15, "width_of_hyperbolic_range_eV": 0.0, "absorption_of_a_small_sphere_in_water_um2_per_um3": {"400 to 700 nm": 11, "700 to 1350 nm": 3.1}, "mean_interband_ε2_from_800_to_2500_nm": 58}, "structure": {"cell": {"a": 6.499, "b": 9.167, "c": 9.173}, "sites": [["Nb", "2a", 0, 0, 0], ["Nb", "2a", 0, 0, 0.4894], ["Nb", "2b", 0.5, 0, 0.0004], ["Nb", "4c", 0.2528, 0, 0.7461], ["Nb", "4d", 0, 0.2472, 0.2455], ["Nb", "4e", 0.5, 0.2392, 0.2505], ["Nb", "8f", 0.2532, 0.2461, 0.4973], ["Ru", "2b", 0.5, 0, 0.5108], ["Ru", "4c", 0.2462, 0, 0.2443]], "relaxed_in": "r²SCAN", "starting_structure": "a calculated one from the Alexandria database"}, "ground_state": {"method": "r²SCAN", "program": "dft", "energy_above_hull_meV_per_atom": 29, "magnetic_order": "none"}, "notes_on_the_results": {"notes": ["The free electrons' plasma energy is 5.73 eV (5.7 along a, 5.9 along b and 5.6 along c). With the transitions between bands, the lowest plasmon lies at 10.80 eV, where the mean ε₁ rises through zero and ε₂, with the free electrons' part, is 0.94.", "The mean ε₂ of the transitions between bands is already over 1 at 0.3 eV, the lowest energy that is looked at, so no onset is given. A clear window, in which it stays under 1 just above the plasmon, is looked for only where the plasmon lies under 5 eV.", "At 633 nm, depending on the polarisation, it reflects 66% along a, 64% along b and 66% along c, a contrast of 2 points.", "The absorption of a small sphere of it in water has no strong, clear peak between 0.5 and 5 eV, but rises to 31 μm² per μm³ by 5 eV. The sphere's plasmon needs ε₁ near −3.5 and a small ε₂."]}, "run_times": {"this_property": ["r²SCAN single point with independent-particle optics (16 atoms, 240 k-points, 120-point k-mesh for the optics, 273 bands, k·p interpolation between the k-points): 94 s on 16 vCPUs (Intel Xeon)."]}}